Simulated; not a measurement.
{"formula": "Ti2V5Mo2", "space_group": "C2/m", "property": "relaxed structure and formation energy", "method": {"name": "r²SCAN", "program": "dft", "known_error": "On magnetic metals in our tests, it missed measured formation enthalpies by 0.08 eV per atom and volumes by 2% on average. Its competing phases and elements may have used any of our builds. Put on one zero, their energies agreed within 0.13 meV per atom in nine of ten, but about one magnetic run in fifty ended in another state."}, "notes": ["A learned potential took the relaxation's first steps, and DFT finished it. No distortion of lower symmetry was looked for, except any that an order of spins or orbitals brings, so the crystal may be unstable against one.", "The hull is built from a list of measured and predicted phases of these elements, in the same method. Most of those were relaxed by a learned potential and then loosely by DFT, which in a few left the potential's cell as it was.", "In our tests the cohesive energies of 22 transition metals missed by 0.4 eV per atom on average, and a compound carries its elements' errors in proportion.", "The states at the Fermi level are averaged over about 0.1 eV.", "A label such as V1 counts that element's sites, in the structure's order.", "The formation energy is relative to ω-Ti (lower in r²SCAN than its usual form), bcc V and bcc Mo.", "Our list of phases has no other structure of this formula, so none was compared.", "r²SCAN can give a metal moments that are too large, or that the real one lacks, and can choose the wrong order.", "r²SCAN's large moments on V made several metals' volumes over 5% too large in our tests."], "caution": "Some of these results are doubtful; see the notes after them.", "structure": {"cell": {"a": 9.745, "b": 3.091, "c": 9.285, "beta": 107.05}, "sites": [["Ti", "4i", 0.0019, 0, 0.3327], ["V", "2a", 0, 0, 0], ["V", "4i", 0.3255, 0, 0.4415], ["V", "4i", 0.3265, 0, 0.7808], ["Mo", "4i", 0.3334, 0, 0.1078]], "relaxed_in": "r²SCAN", "before_relaxation": {"source": "a calculated one from the Alexandria database", "space_group": "C2/m", "cell": {"a": 9.685, "b": 3.097, "c": 9.29, "beta": 107.6}, "sites": [["Ti", "4i", 0.0014, 0, 0.3383], ["V", "2a", 0, 0, 0], ["V", "4i", 0.3106, 0, 0.4369], ["V", "4i", 0.3288, 0, 0.7799], ["Mo", "4i", 0.3335, 0, 0.1098]]}}, "values": {"formation_energy_eV_per_atom": -0.034, "energy_above_hull_meV_per_atom": 39, "cohesive_energy_eV_per_atom": 4.92, "band_gap_eV": 0.0, "states_at_fermi_level_per_eV_per_atom": 1.04, "unenhanced_sommerfeld_coefficient_mJ_per_K2_per_mol_of_atoms": 2.45, "density_g_per_cm3": 6.74, "volume_Å3_per_atom": 14.86, "magnetic_order": "antiferromagnetic", "kind_of_order_is_decided_in_this_method": true, "net_moment_μB_per_formula_unit": 0.0, "dimensions_of_bonding": 3, "is_polar": false, "nearest_neighbours_Å": {"V–V": 2.58, "V–Mo": 2.61, "Ti–V": 2.71}, "neighbours": {"Ti": "9 V at 2.71 to 3.08 Å, 2 Mo at 2.73 Å and 3 Ti (2 at 3.09 and 1 at 3.12 Å)", "V1": "6 Mo (4 at 2.64 and 2 at 3.11 Å), 6 V (4 at 2.72 and 2 at 3.09 Å) and 2 Ti at 3.08 Å", "V2": "8 V (4 at 2.58 to 2.66 and 4 at 3.09 to 3.25 Å), 5 Ti (2 at 2.72, 2 at 2.75 and 1 at 3.02 Å) and 1 Mo at 3.12 Å", "V3": "4 Mo (2 at 2.61, 1 at 3.02 and 1 at 3.17 Å), 7 V (4 at 2.66 to 2.72 and 3 at 3.09 to 3.15 Å) and 3 Ti (2 at 2.71 and 1 at 3.06 Å)", "Mo": "8 V (4 at 2.61 to 2.64 and 4 at 3.02 to 3.17 Å), 4 Mo (2 at 2.67 and 2 at 3.09 Å) and 2 Ti at 2.73 Å"}, "lowest_mixture_of_other_formulas": [{"formula": "V3Mo2", "space_group": "R-3m", "share_of_atoms": 0.556, "formation_energy_eV_per_atom": -0.121, "structure_is_by_analogy": true}, {"formula": "TiV2", "space_group": "I4/mmm", "share_of_atoms": 0.333, "formation_energy_eV_per_atom": -0.016, "structure_is_from": "Alexandria"}, {"formula": "Ti", "share_of_atoms": 0.111}], "energy_above_that_mixture_meV_per_atom": 39}, "notes_on_the_results": {"notes": ["In its magnetic order, a distortion strains the crystal by up to 0.9% and shifts atoms by up to 0.01 Å, which is averaged out in the structure that is given."]}, "run_times": {"relaxation_and_ground_state": ["The learned potential PET-OMat, first guess at the structure, which DFT may not use (9 atoms): 11 s on 4 vCPUs (AMD EPYC).", "r²SCAN single point, 16 runs (9 atoms): from 14 s (240 k-points, light settings) to 47 s (240 k-points, spin-polarised, light settings) on 4 vCPUs (AMD EPYC), summing to 7.5 min.", "r²SCAN single point, 10 runs: from 10 s (18 atoms, 120 k-points, light settings) to 68 s (18 atoms, 400 k-points, spin-polarised) on 16 vCPUs (AMD EPYC), summing to 4.3 min.", "r²SCAN relaxation, 5 runs (spin-polarised): from 35 s (9 atoms, 288 k-points, 6 steps) to 85 s (18 atoms, 160 k-points, 10 steps) on 16 vCPUs (AMD EPYC), summing to 4.6 min.", "r²SCAN single point with band energies, 2 runs (18 atoms, 400 k-points, bands at 239 k-points, spin-polarised): 67 s to 1.9 min each on 16 vCPUs (AMD EPYC).", "Together these used 3.7 vCPU-hours."]}}